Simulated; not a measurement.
{"formula": "K2GeSe4", "space_group": "P2_1/c", "property": "refractive index and optical absorption", "method": {"name": "r²SCAN+rVV10 by independent particles, moved to HSE06's gap, without excitons, local fields, phonons or spin–orbit coupling", "program": "dft", "known_error": "In our tests on 54 crystals with direct gaps over 1.2 eV, it missed the refractive index measured below the gap by 3% on average, while Abbe numbers were about a quarter too high, and absorption near the edge was often only half the measured."}, "notes": ["Local fields, which are strong in a molecule or a molecular ion, would lower the index most along its bonds, and can halve the birefringence.", "The onsets share the error of HSE06's gap. In our tests on 150 semiconductors to which it gave 1 to 4 eV, HSE06 missed the measured gap by 0.3 eV on average, and was up to about 1 eV too narrow in ionic ones.", "Coordinates of k are in the reciprocal axes of the conventional cell.", "The remaining notes are on the crystal's structure and ground state.", "The gap in r²SCAN+rVV10 is typically 20 to 30% too narrow, by our tests."], "caution": "The crystal's structure or ground state is in some doubt; see the notes after the results.", "values": {"refractive_index_at_long_wavelengths": 2.26, "electronic_permittivity": 5.13, "refractive_index_at_589_nm": 2.45, "refractive_index_at_589_nm_by_polarisation": {"at 15° from a": 2.31, "at 30° from c": 2.51, "along b": 2.52}, "birefringence_at_long_wavelengths": 0.185, "birefringence_at_589_nm": 0.207, "abbe_number": 6.9, "onset_of_direct_absorption_at_1_per_μm_eV": 2.79, "onset_above_band_gap_eV": 0.07, "onset_of_direct_absorption_at_10_per_μm_eV": 2.94, "direct_absorption_at_589_nm_per_μm": 0, "efficiency_of_an_ideal_solar_cell_0.5_μm_thick_by_direct_absorption_percent": 7.0}, "structure": {"cell": {"a": 11.92, "b": 8.136, "c": 8.894, "beta": 105.4}, "sites": [["K", "4e", 0.0482, 0.0709, 0.2253], ["K", "4e", 0.3488, 0.0858, 0.6864], ["Ge", "4e", 0.2566, 0.6308, 0.542], ["Se", "4e", 0.1234, 0.6687, 0.0383], ["Se", "4e", 0.1999, 0.1309, 0.9548], ["Se", "4e", 0.3584, 0.5414, 0.8032], ["Se", "4e", 0.4235, 0.7209, 0.4523]], "relaxed_in": "r²SCAN+rVV10", "starting_structure": "a calculated one from the Materials Project"}, "ground_state": {"method": "r²SCAN+rVV10", "program": "dft", "energy_above_hull_meV_per_atom": 0, "magnetic_order": "none"}, "notes_on_the_results": {"notes": ["Every transition is moved up by 0.64 eV, which makes the least direct gap 2.79 eV, as in HSE06. The band gap in HSE06 is 2.72 eV, and without phonons nothing is absorbed between the two.", "The transition across r²SCAN+rVV10's least direct gap, at a point near k = (0.29, 0.25, 0.1), is weak: its Kane energy 2|p|²/m is 0.37 eV, as a mean over polarisations. The first transition at that point whose mean Kane energy is 1 eV or more lies 1.38 eV higher.", "The polarisations' onsets lie close together: their spread, from where one reaches 1 per μm to where all do, is 0.06 eV.", "Up to 10 eV, the mean ε₂, smoothed by 0.1 eV, has peaks of 4.5 at 3.8 eV, 6.8 at 5.7 eV, 6.3 at 7.1 eV and 6.9 at 8.0 eV.", "Sunlight (AM1.5G) offers 3.8 mA/cm² above the band gap of 2.72 eV, of which a film 500 nm thick on a mirror, with no reflection at its front, absorbs 3.1 by direct transitions. With only the radiative loss of a perfect absorber with that gap, a film's efficiency would be 7.0%.", "The remaining notes are on the crystal's structure and ground state.", "Learned potentials relaxed some other structures of this formula and put them higher, and DFT didn't calculate them, so one may still be lower."]}, "run_times": {"this_property": ["HSE06 single point with band energies (28 atoms, 12 k-points, bands at 9 k-points): 63 s on 32 vCPUs (AMD EPYC).", "r²SCAN+rVV10 single point with independent-particle optics (28 atoms, 24 k-points, 338 bands, k·p interpolation between the k-points): 56 s on 16 vCPUs (AMD EPYC).", "r²SCAN+rVV10 single point with independent-particle optics (28 atoms, 24 k-points, 1 k-point for the optics, 52 empty bands): 35 s on 16 vCPUs (AMD EPYC).", "Together these used 58 vCPU-minutes."]}}